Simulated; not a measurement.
{"formula": "SrCeI4", "space_group": "C2/c", "property": "Bader charges", "method": {"name": "r²SCAN+U (U = 1 eV on Ce), with Bader's analysis of the density", "program": "our DFT code", "known_error": "In our tests on over 100 crystals, our DFT code's and VASP's mean charges of an element differed by 0.01 e in the median, and by about 0.3 e at most, in perchlorates, where our DFT code's match a calculation with all the electrons."}, "notes": ["A Bader charge is not an oxidation state: in a salt it's usually smaller, and in an alloy it also counts how the atoms share the space.", "Our own script averages the atoms' charges, and gives any maximum of the density on a bond between two like atoms of a non-metal or metalloid to those atoms.", "Electrons between the atoms, as in an electride, count as an atom's unless the density has a maximum there.", "The values leave out spin–orbit coupling.", "The remaining notes are on the crystal's structure and ground state.", "r²SCAN+U can choose the wrong magnetic order, or give one to a crystal that really has none."], "caution": "The crystal's structure or ground state is in some doubt; see the notes after the results.", "values": {"mean_charges_e": {"Sr": 1.58, "Ce": 1.42, "I": -0.75}, "mean_basin_volumes_Å3": {"Sr": 21.1, "Ce": 24.4, "I": 47.8}}, "structure": {"cell": {"a": 10.352, "b": 15.007, "c": 7.533, "beta": 124.67}, "sites": [["Sr", "4e", 0, 0.1356, 0.25], ["Ce", "4e", 0, 0.5012, 0.25], ["I", "8f", 0.1233, 0.3223, 0.5884], ["I", "8f", 0.1943, 0.0614, 0.7611]], "relaxed_in": "r²SCAN+U (U = 1 eV on Ce)", "starting_structure": "a measured one from the Crystallography Open Database"}, "ground_state": {"method": "r²SCAN+U", "program": "our DFT code", "energy_above_hull_meV_per_atom": 0, "magnetic_order": "antiferromagnetic", "kind_of_order_is_decided_in_this_method": false}, "notes_on_the_results": {"notes": ["The remaining notes are on the crystal's structure and ground state.", "The magnetic order is undecided, since the lowest states are too close to rank with confidence.", "An order of the f orbitals shifts atoms by up to 0.01 Å, which is averaged out in the structure that is given.", "The crystal comes out as a metal with its U, which suits insulators: a U favours moments, and an order of charges or orbitals that would open a gap can be missed."]}, "run_times": {"this_property": ["Our DFT code, r²SCAN+U single point with Bader charges (24 atoms, 120 k-points, spin-polarised): 2.6 min on 32 vCPUs (AMD EPYC)."]}}